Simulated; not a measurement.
{"formula": "RbZnScF6", "space_group": "Imma", "property": "band gap", "method": {"name": "HSE06, without phonons or spin–orbit coupling, but for the values that name the coupling", "program": "dft"}, "notes": ["Coordinates of k are in the reciprocal axes of the conventional cell."], "structure": {"cell": {"a": 7.302, "b": 7.626, "c": 10.705}, "sites": [["Rb", "4e", 0, 0.25, 0.5787], ["Zn", "4c", 0.25, 0.25, 0.25], ["Sc", "4a", 0, 0, 0], ["F", "4e", 0, 0.25, 0.3146], ["F", "4e", 0, 0.25, 0.9329], ["F", "16j", 0.2009, 0.0576, 0.12]], "relaxed_in": "r²SCAN", "starting_structure": "a calculated one from the Alexandria database"}, "values": {"band_gap_eV": 6.97, "gap_type": "indirect", "valence_top_at": "zone-boundary point k = (0, 0, 1)", "conduction_bottom_at": "Γ", "least_direct_gap_eV": 7.01, "least_direct_gap_at": "Γ", "band_gap_with_spin_orbit_eV": 6.96}, "ground_state": {"method": "r²SCAN", "program": "dft", "energy_above_hull_meV_per_atom": 31, "band_gap_eV": 5.36, "magnetic_order": "none"}, "notes_on_the_results": {"notes": ["The gap with spin–orbit coupling is HSE06's, less the 0.01 eV that the coupling takes from the gap in r²SCAN on this structure."], "on_the_method": {"known_error": "In our tests on 19 halides to which it gave over 6 eV, HSE06 was 2 eV narrower than the measured gap on average."}}, "run_times": {"this_property": ["HSE06 single point with band energies (18 atoms, 16 k-points, bands at 3 k-points): 10 s on 16 vCPUs (AMD EPYC).", "r²SCAN+SOC single point with band energies (18 atoms, 45 k-points, with a search for the band edges over many further k-points): 32 s on 16 vCPUs (Intel Xeon).", "Together these used 11 vCPU-minutes.", "Of these, the runs added for a study of the band edges with spin–orbit coupling (methods run: r²SCAN+SOC) used 8.5 vCPU-minutes.", "A calculation may also rest on runs that weren't added for it."]}}